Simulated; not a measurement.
{"formula": "SiSe2", "space_group": "Ibam", "property": "surface energy and band edges", "of": {"face": "(0 1 0)", "termination": "Se, with Si at 1.19 Å beneath it as cut"}, "method": {"name": "r²SCAN+rVV10 on a slab, with HSE06 for the band edges that are marked so", "program": "dft", "known_error": "In our tests on ten faces, ionisation energies were on average 0.4 eV off in HSE06 and 0.8 in r²SCAN, and up to 1.1 and 1.7 too low (MgO), and seven faces' affinities 0.3 and 0.4 eV off on average, and up to 0.9 and 1.2; the surface energy is untested."}, "notes": ["Layers, chains or molecules can stay where the learned potential left them, with forces under the limit, so the outer atoms' moves are unsure.", "The cut breaks no bond between nearest neighbours.", "The slab is bare and stoichiometric. A learned potential (PET-OMat) chose its cut and starting positions, from which r²SCAN+rVV10 relaxed it, with its middle held. A reconstruction may have been missed.", "The remaining notes are on the crystal's structure and ground state.", "A real form can lie above another if it is made at high pressure or temperature. DFT can also misrank two forms, as r²SCAN puts rutile above anatase, and hcp Co above bcc.", "The gap in r²SCAN+rVV10 is typically 20 to 30% too narrow, by our tests."], "caution": "The crystal's structure or ground state is in some doubt; see the notes after the results.", "structure": {"cell": {"a": 5.998, "b": 9.571, "c": 5.849}, "sites": [["Si", "4a", 0, 0, 0.25], ["Se", "8j", 0.2146, 0.1244, 0]], "relaxed_in": "r²SCAN+rVV10", "starting_structure": "a measured one from the Crystallography Open Database", "slab": {"atoms": 30, "thickness_A": 23.9, "surface_cell": {"a": 5.85, "b": 6.0, "gamma": 90.0}}}, "values": {"surface_energy_J_per_m2": 0.13, "ionisation_energy_eV": 5.87, "electron_affinity_eV": 3.86, "ionisation_energy_hse06_eV": 6.23, "electron_affinity_hse06_eV": 3.61, "gap_at_face_eV": 2.01, "tensile_surface_stress_averaged_over_directions_N_per_m": 0.1, "outer_atoms_move_out_from_slab_middle_A": {"Se": 0.07}}, "ground_state": {"method": "r²SCAN+rVV10", "program": "dft", "energy_above_hull_meV_per_atom": 15, "magnetic_order": "none"}, "notes_on_the_results": {"notes": ["The remaining notes are on the crystal's structure and ground state.", "The crystal lies 15 meV per atom above another structure of this formula, one built by analogy with a form of SiS₂, in space group P2_1/c, whose strongest bonds, judged by their lengths, form layers."]}, "run_times": {"this_property": ["The learned potential PET-OMat, first guess at the structure, which DFT may not use (6 atoms): 8 s on 4 vCPUs (Intel Xeon).", "The learned potential PET-OMat, screening and relaxations of candidate slabs, 3 runs (at most 128 atoms): from 30 s (1 face) to 2.4 min (14 faces) on 16 vCPUs (AMD EPYC), summing to 3.5 min.", "r²SCAN+rVV10 relaxation in a fixed cell, 6 runs (cell with vacuum): from 38 s (30 atoms, 9 k-points, 2 steps) to 66 s (30 atoms, 6 k-points, 4 steps) on 16 vCPUs, summing to 5.2 min.", "r²SCAN+rVV10 single point, 8 runs: from 6 s (6 atoms, 80 k-points) to 74 s (18 atoms, 16 k-points, cell with vacuum) on 4 vCPUs, summing to 3.9 min.", "r²SCAN+rVV10 single point, 4 runs (cell with vacuum): from 17 s (30 atoms, 16 k-points) to 33 s (42 atoms, 12 k-points) on 16 vCPUs, summing to 99 s.", "r²SCAN+rVV10 single point with band energies, 3 runs (cell with vacuum): from 64 s (24 atoms, 16 k-points, bands at 26 k-points) to 89 s (42 atoms, 12 k-points, bands at 18 k-points) on 16 vCPUs, summing to 3.8 min.", "r²SCAN+rVV10 single point with band energies, 2 runs (6 atoms, bands at 1 k-point): 10 s (48 k-points) and 11 s (4×4×4 k-mesh) on 4 vCPUs (Intel Xeon).", "HSE06 single point with band energies (6 atoms, 4×4×4 k-mesh, bands at 2 k-points): 26 s on 16 vCPUs (AMD EPYC).", "HSE06 single point, 3 runs (cell with vacuum): from 1.7 min (18 atoms, 9 k-points) to 7.0 min (30 atoms, 6 k-points) on 16 vCPUs (AMD EPYC), summing to 11 min.", "Together these used 7.0 vCPU-hours.", "These runs were for 3 cuts of its faces together."]}}